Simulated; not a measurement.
{"formula": "Pd2Ga", "space_group": "Pnma", "property": "relaxed structure and ground state", "method": {"name": "BLYP", "program": "dft", "in_general": "The crystal is relaxed with density functional theory in a plane-wave PAW code, using BLYP, a GGA functional, with spin. DFT starts from a learned potential's guess (PET-MAD or PET-OMat) where that lies near the starting structure, and from the starting structure too where the guess goes far. A few collinear magnetic orders are tried wherever a moment survives, and the relaxation keeps the starting symmetry unless such an order lowers it. All this is at 0 K, for perfectly ordered crystals, without zero-point energy, spin–orbit coupling, a Hubbard U or long-range dispersion forces."}, "values": {"volume_Å3_per_atom": 16.14, "density_g_per_cm3": 9.69, "formation_energy_eV_per_atom": -0.536, "band_gap_eV": 0.0, "magnetic_order": "none"}, "structure": {"cell": {"a": 5.915, "b": 4.093, "c": 8.003}, "sites": [["Pd", "4c", 0.0402, 0.25, 0.1952], ["Pd", "4c", 0.1566, 0.25, 0.5654], ["Ga", "4c", 0.2202, 0.25, 0.8855]], "relaxed_in": "BLYP", "starting_structure": "a measured one from the Crystallography Open Database", "before_relaxation": {"space_group": "Pnma", "cell": {"a": 5.483, "b": 4.056, "c": 7.786}, "sites": [["Pd", "4c", 0.0429, 0.25, 0.2106], ["Pd", "4c", 0.1651, 0.25, 0.5666], ["Ga", "4c", 0.2016, 0.25, 0.8932]]}}, "measured": ["Measured at 295 K: a = 5.483 Å, b = 4.056 Å and c = 7.786 Å (Kovnir et al., Zeitschrift für Kristallographie - New Crystal Structures 223, 7, 2008; COD 8102983). The relaxed volume is 11.9% larger. In the measured cell, the relaxed fractional coordinates put every atom within 0.13 Å of its measured place."], "notes_on_the_results": {"notes": ["Relaxed Pd₂Ga: space group Pnma, 12 atoms in the primitive cell, 16.14 Å³ per atom, 9.69 g/cm³", "Neighbours: Pd1 has 5 Ga (2 at 2.64, 1 at 2.70 and 2 at 2.92 Å) and 8 Pd (2 at 2.91, 3 at 3.04 and 3 at 3.08 Å). Pd2 has 4 Ga (1 at 2.59 and 3 at 2.61 Å) and 8 Pd at 2.91 to 3.08 Å. Ga has 9 Pd at 2.59 to 2.92 Å. The shortest Ga–Ga distance is 3.67 Å.", "Formation energy: −0.536 eV per atom, from fcc Pd (space group Fm-3m, ferromagnetic in BLYP, unlike the real metal) and α-Ga (space group Cmce).", "Magnetism: no moments. No lower state came from starting with parallel spins.", "Band gap (BLYP): none, so it is a metal. The density of states at the Fermi level, averaged over about 0.1 eV, is 0.44 per eV per atom."]}, "run_times": {"this_calculation": ["BLYP single point, 5 runs (12 atoms): from 5 s (180 k-points, light settings) to 14 s (480 k-points) on 4 vCPUs (AMD EPYC), summing to 44 s.", "BLYP relaxation, 2 runs (12 atoms, 210 k-points): 5 s (2 steps) and 16 s (6 steps) on 16 vCPUs.", "BLYP single point with band energies (12 atoms, 240 k-points, bands at 212 k-points): 9 s on 16 vCPUs (AMD EPYC).", "Together these used 11 vCPU-minutes."]}}